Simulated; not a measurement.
{"formula": "RaPb2Se3", "space_group": "Immm", "property": "relaxed structure and formation energy", "method": {"name": "r²SCAN+rVV10", "program": "dft", "known_error": "On compounds with a large volume per atom in our tests, it missed measured formation enthalpies by 0.06 eV per atom and volumes by 1.7% on average."}, "notes": ["A learned potential took the relaxation's first steps, and DFT finished it. No distortion of lower symmetry was looked for, except any that an order of spins or orbitals brings, so the crystal may be unstable against one.", "The values with spin–orbit coupling rest on a further run, with no atom moved. All the others leave it out. In our tests on four compounds of Pb, formation energies lay 0.12 eV per atom below measured enthalpies on average without the coupling, and 0.03 below with it.", "The hull is built from a list of measured and predicted phases of these elements, in the same method. Most of those were relaxed by a learned potential and then loosely by DFT, which in a few left the potential's cell as it was.", "Without spin–orbit coupling, which lowers free atoms of Tl, Pb, Bi and Po, the cohesive energy is too high.", "A label such as Se1 counts that element's sites, in the structure's order.", "The formation energy is relative to bcc Ra, fcc Pb and trigonal Se.", "Our list of phases has no other structure of this formula, so none was compared.", "Nearly all the compounds of Ra from which the hull is built are copies of like elements' compounds, so a missing competing phase is likelier than usual.", "Radium has no stable isotope, so this crystal is radioactive.", "Without spin–orbit coupling, the gap in r²SCAN+rVV10 of a compound of Pb, Bi or Po can be far wider than the real one, as it is in PbTe and Bi₂Te₃.", "With spin–orbit coupling a gap in r²SCAN+rVV10 is usually too narrow, so it needn't be nearer the real one than the gap without."], "structure": {"cell": {"a": 4.473, "b": 6.403, "c": 13.559}, "sites": [["Ra", "2a", 0, 0, 0], ["Pb", "4i", 0, 0, 0.3337], ["Se", "2d", 0.5, 0, 0.5], ["Se", "4j", 0.5, 0, 0.1811]], "relaxed_in": "r²SCAN+rVV10", "before_relaxation": {"source": "a guess, made by putting other elements into another crystal's structure, with its cell estimated from like compounds, by learned potentials and a fit to DFT's volumes", "space_group": "Immm", "cell": {"a": 4.509, "b": 6.46, "c": 13.641}, "sites": [["Ra", "2a", 0, 0, 0], ["Pb", "4i", 0, 0, 0.3334], ["Se", "2d", 0.5, 0, 0.5], ["Se", "4j", 0.5, 0, 0.1848]]}}, "values": {"formation_energy_eV_per_atom": -1.164, "energy_above_hull_meV_per_atom": 33, "cohesive_energy_eV_per_atom": 3.83, "band_gap_eV": 1.68, "gap_is_direct": false, "least_direct_gap_eV": 1.78, "density_g_per_cm3": 7.5, "volume_Å3_per_atom": 32.36, "magnetic_order": "none", "formation_energy_with_spin_orbit_eV_per_atom": -1.089, "band_gap_with_spin_orbit_eV": 1.01, "least_direct_gap_with_spin_orbit_eV": 1.05, "dimensions_of_bonding": 3, "is_polar": false, "nearest_neighbours_Å": {"Pb–Se": 3.05, "Ra–Se": 3.2}, "neighbours": {"Ra": "6 Se (2 at 3.20 and 4 at 3.32 Å) [RaSe₆ octahedron, angles 85 to 95°]", "Pb": "6 Se (2 at 3.05, 2 at 3.18 and 2 at 3.21 Å) [PbSe₆ octahedron, angles 88 to 94°]", "Se1": "4 Pb at 3.18 Å and 2 Ra at 3.20 Å", "Se2": "4 Pb (2 at 3.05 and 2 at 3.21 Å) and 2 Ra at 3.32 Å"}, "lowest_mixture_of_other_formulas": [{"formula": "PbSe", "space_group": "Fm-3m", "share_of_atoms": 0.667, "formation_energy_eV_per_atom": -0.669, "structure_is_from": "the Materials Project"}, {"formula": "RaSe", "space_group": "Fm-3m", "share_of_atoms": 0.333, "formation_energy_eV_per_atom": -2.251, "structure_is_by_analogy": true}], "energy_above_that_mixture_meV_per_atom": 33}, "notes_on_the_results": {"notes": ["Through its 6 Se, Ra shares edges with 2 Ra and 10 Pb, and corners with 2 Ra (Ra–Se–Ra 180°) and 4 Pb. Through its 6 Se, Pb shares edges with 5 Ra and 7 Pb, and corners with 2 Ra and 4 Pb (Pb–Se–Pb 173 to 180°).", "The relaxed crystal is itself among the listed phases, one built by analogy with a form of BaPb₂Se₃.", "No moments survive from a start with parallel spins.", "The band gap is indirect, from the zone-boundary point k = (0.5, 0.5, 0.5) to the zone-boundary point k = (0.5, 0.5, 0). At their nearest, the two edges' k-points lie 0.23 Å⁻¹ apart. The least direct gap lies at the zone-boundary point k = (0.5, 0.5, 0.5). Here k is in the reciprocal axes of the conventional cell."]}, "run_times": {"relaxation_and_ground_state": ["The learned potential PET-MAD, first guess at the structure, which DFT may not use (6 atoms): 11 s on 4 vCPUs (AMD EPYC).", "r²SCAN+rVV10 single point, 2 runs (6 atoms): 21 s (36 k-points) and 63 s (48 k-points, spin-polarised) on 4 vCPUs (Intel Xeon).", "r²SCAN+rVV10 relaxation (6 atoms, 48 k-points, 8 steps): 2.0 min on 4 vCPUs (Intel Xeon).", "r²SCAN+rVV10 relaxation (6 atoms, 192 k-points, 4 steps): 28 s on 16 vCPUs (Intel Xeon).", "r²SCAN+rVV10 single point with band energies, 4 runs (6 atoms, 48 k-points): from 23 s (bands at 19 k-points) to 39 s (bands at 78 k-points) on 4 vCPUs (Intel Xeon), summing to 2.1 min.", "r²SCAN+rVV10+SOC single point with band energies (6 atoms, 36 k-points, bands at 11 k-points): 1.9 min on 4 vCPUs (Intel Xeon).", "r²SCAN+rVV10+SOC single point with band energies (6 atoms, 36 k-points, with a search for the band edges over many further k-points): 3.5 min on 16 vCPUs (Intel Xeon).", "Together these used 94 vCPU-minutes."]}}